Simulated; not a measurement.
{"formula": "RbSrNbS4", "space_group": "P2_1/m", "property": "effective masses", "method": {"name": "r²SCAN+rVV10 without spin–orbit coupling or phonons, as the bare bands' conductivity masses, averaged over each edge's carriers at 300 K", "program": "The DFT code and BoltzTraP2 26.3.1", "known_error": "In our tests against HSE06 with spin–orbit coupling, r²SCAN's mean masses were 8% off for the electrons of 12 semiconductors and 13% off for the holes of nine, which were mostly too light."}, "notes": ["A carrier's mass is the harmonic mean over directions.", "The distance to the next band is the least at one k-point, among the states within 0.1 eV of the edge.", "Coordinates of k are in the reciprocal axes of the conventional cell.", "The remaining notes are on the crystal's structure and ground state.", "The gap in r²SCAN+rVV10 is typically 20 to 30% too narrow, by our tests."], "values": {"electron_mass_mₑ": 1.4, "electron_masses_by_direction_mₑ": {"along b": 0.72, "at 6° from [10−1]": 1.8, "at 21° from [101]": 3.5}, "electron_density_of_states_mass_mₑ": 1.7, "effective_density_of_conduction_states_at_300_K_per_cm3": 5.4e+19, "conduction_bottom_at": "Γ", "distance_to_the_next_conduction_band_eV": 0.26, "hole_mass_mₑ": 1.5, "hole_masses_by_direction_mₑ": {"along b": 0.59, "at 16° from [10−1]": 4.3, "along [101]": 12}, "hole_density_of_states_mass_mₑ": 3.9, "effective_density_of_valence_states_at_300_K_per_cm3": 1.9e+20, "valence_top_at": "near k = (0.33, 0, 0.25)", "distance_to_the_next_valence_band_eV": 0.0}, "structure": {"cell": {"a": 6.971, "b": 6.867, "c": 8.994, "beta": 107.92}, "sites": [["Rb", "2e", 0.2214, 0.25, 0.4338], ["Sr", "2e", 0.2694, 0.25, 0.9483], ["Nb", "2e", 0.7127, 0.25, 0.8142], ["S", "2e", 0.9052, 0.25, 0.0684], ["S", "2e", 0.9108, 0.25, 0.6552], ["S", "4f", 0.502, 0.008, 0.2283]], "relaxed_in": "r²SCAN+rVV10", "starting_structure": "a calculated one from the Alexandria database"}, "ground_state": {"method": "r²SCAN+rVV10", "program": "dft", "energy_above_hull_meV_per_atom": 0, "magnetic_order": "none"}, "run_times": {"this_property": ["r²SCAN+rVV10 single point with band energies, 5 runs (14 atoms, 24 k-points): from 5 s (bands at 42 k-points) to 15 s (bands at 320 k-points) on 16 vCPUs (AMD EPYC), summing to 63 s.", "r²SCAN+rVV10 single point with band energies, 2 runs (14 atoms, 24 k-points): 14 s (bands at 5 k-points) and 14 s (bands at 1 k-point) on 4 vCPUs (Intel Xeon).", "BoltzTraP2, band interpolation and Boltzmann transport (14 atoms, 9 bands, 506 irreducible k-points): 22 s on 4 vCPUs (AMD EPYC).", "Together these used 20 vCPU-minutes."]}}